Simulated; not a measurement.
{"formula": "Co3Ni2", "space_group": "R-3m", "property": "plasma frequency and Fermi velocity", "method": {"name": "r²SCAN", "program": "The DFT code and BoltzTraP2 26.3.1", "known_error": "In our tests on 28 metals, its plasma frequencies missed the measured ones by 13% in the median and were mostly too high, most of all in the magnets Fe and FeSn, at 1.7 and 2.6 times the measured."}, "notes": ["BoltzTraP2 interpolated the bands from 515 irreducible k-points. The sums over the Fermi surface are at 300 K, without spin–orbit coupling. The plasma frequency is Drude's, unscreened. All electrons are taken to have one mean free path λ, which isn't calculated. Correlations that make electrons heavier are left out.", "These are the figures of the magnetic order that is given, and can change much with that order.", "The remaining notes are on the crystal's structure and ground state.", "r²SCAN puts the magnetic metals Cr, Fe and Co too low in energy beside many of their compounds, so one that has been made can seem unstable, most of all where that element is among its competing phases.", "r²SCAN can give a metal moments that are too large, or that the real one lacks, and can choose the wrong order."], "values": {"plasma_frequency_eV": 7.08, "rms_fermi_velocity_1e5_m_per_s": 4.8, "resistivity_times_mean_free_path_1e-16_ohm_m2": 6.22, "lowest_plasma_frequency_eV": 6.24, "highest_plasma_frequency_eV": 7.46, "resistivity_times_mean_free_path_along_best_axis_1e-16_ohm_m2": 5.2, "resistivity_times_mean_free_path_along_worst_axis_1e-16_ohm_m2": 10.2, "spin_polarisation_of_current_percent": 50}, "structure": {"cell": {"a": 2.465, "c": 30.355}, "sites": [["Co", "3a", 0, 0, 0], ["Co", "6c", 0, 0, 0.4], ["Ni", "6c", 0, 0, 0.2001]], "relaxed_in": "r²SCAN", "starting_structure": "a calculated one from the Alexandria database"}, "ground_state": {"method": "r²SCAN", "program": "dft", "energy_above_hull_meV_per_atom": 31, "magnetic_order": "ferromagnetic"}, "notes_on_the_results": {"notes": ["The plasma frequency is 7.46 eV in the ab plane and 6.24 along c, with a root mean square of 7.08.", "The resistivity times λ is 5.20 × 10⁻¹⁶ Ω m² in the ab plane and 10.2 along c, with a harmonic mean of 6.22.", "The mean plasma frequency is 6.12 eV for the majority spin and 3.55 eV for the minority spin, which add in squares. In these sums the two spins have 0.13 and 0.75 states per eV and atom, with root-mean-square velocities of 10.7 and 2.61 × 10⁵ m/s. With one relaxation time, the current's spin polarisation is 50%, in favour of the majority spin.", "The remaining notes are on the crystal's structure and ground state.", "Another structure of this formula, one built by analogy with a form of Fe₃Ni₂, in space group P4/mmm, lies 11 meV per atom below the crystal."]}, "run_times": {"this_property": ["r²SCAN single point with band energies (5 atoms, 1,600 k-points, bands at 165 k-points, spin-polarised): 25 s on 4 vCPUs (AMD EPYC).", "r²SCAN single point with band energies, 2 runs (5 atoms, 1,600 k-points, spin-polarised): 15 s (bands at 515 k-points) and 15 s (bands at 320 k-points) on 16 vCPUs (AMD EPYC).", "BoltzTraP2, band interpolation and Boltzmann transport, 2 runs (5 atoms, 15 bands): 29 s (165 irreducible k-points) and 37 s (515 irreducible k-points) on 4 vCPUs (Intel Xeon).", "Together these used 14 vCPU-minutes."]}}